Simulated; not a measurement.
{"formula": "CaTiO3", "space_group": "Pnma", "property": "electronic permittivity and Born charges", "method": {"name": "HSE06 perturbation theory, with the ions held, on the structure from r²SCAN", "program": "dft", "known_error": "In our tests of HSE06 on 19 crystals without moments, the electronic permittivity was typically 2% from the measured one, and at worst 35% too low."}, "notes": ["The indices and the reflectance, at normal incidence, hold well below the gap and above the vibrations, and the polarisability is by Clausius and Mossotti's relation. A single permittivity is a mean over directions, and the single index and the reflectance follow from the mean electronic permittivity. The principal indices are listed lowest first, and the birefringence is their spread.", "Tensors have x along a and y in the plane of a and b, and a Born tensor is that of the atom at its site's listed position, with a row for each direction of the field. An element's sites are numbered in the structure's order.", "The structure's stability wasn't tested in HSE06.", "The remaining notes are on the crystal's structure and ground state.", "The gap in r²SCAN is typically 20 to 30% too narrow, by our tests."], "structure": {"cell": {"a": 5.451, "b": 7.624, "c": 5.362}, "sites": [["Ca", "4c", 0.0419, 0.25, 0.4912], ["Ti", "4a", 0, 0, 0], ["O", "4c", 0.481, 0.25, 0.5768], ["O", "8d", 0.21, 0.5403, 0.7094]], "relaxed_in": "r²SCAN", "starting_structure": "a measured one from the Crystallography Open Database"}, "values": {"electronic_permittivity": 5.01, "refractive_index": 2.24, "principal_refractive_indices": [2.235, 2.236, 2.243], "birefringence": 0.008, "reflectance_below_the_gap": 0.146, "electronic_polarisability_Å3_per_formula_unit": 7.61, "electronic_permittivity_tensor": [[5.03, 0, 0], [0, 5.0, 0], [0, 0, 5.0]], "born_charges_e": [{"site": "Ca", "mean": 2.41, "tensor": [[2.4, 0, 0.16], [0, 2.39, 0], [0.13, 0, 2.44]]}, {"site": "Ti", "mean": 6.63, "tensor": [[6.66, -0.07, -0.45], [-0.19, 6.66, -0.61], [0.53, 0.74, 6.58]]}, {"site": "O1", "mean": -3.02, "tensor": [[-1.81, 0, -0.13], [0, -5.25, 0], [0.03, 0, -2.0]]}, {"site": "O2", "mean": -3.01, "tensor": [[-3.62, 0.07, 1.67], [0.08, -1.9, 0], [1.63, 0, -3.51]]}]}, "measured": ["The measured electronic permittivity is 5.7, from 6 to 300 K, by infrared reflectivity, on a polydomain single crystal (Železný et al., Physical Review B, 2002).", "Measured: electronic permittivity 6 (300 K).", "Measured: refractive index 2.34 (perovskite, at 589 nm).", "Measured: refractive index 2.38 (perovskite, orthorhombic, at 589 nm).", "Measured: refractive index 2.38 (perovskite, at 589 nm, mean index).", "Measured: size of the birefringence 0.017 (perovskite, at 589 nm)."], "ground_state": {"method": "r²SCAN", "program": "dft", "energy_above_hull_meV_per_atom": 0, "magnetic_order": "none"}, "run_times": {"this_property": ["HSE06 single point (20 atoms, 24 k-points): 48 s on 16 vCPUs (Intel Xeon).", "HSE06 DFPT permittivity and Born charges with their ground state (20 atoms, 24 k-points): 3.3 min on 16 vCPUs (AMD EPYC).", "Together these used 66 vCPU-minutes."]}}